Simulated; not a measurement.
{"material": "LuRh3B2", "space_group": "P6/mmm (191)", "method": "Plane-wave PAW DFT in our DFT code, on a perfect, fully ordered crystal, which may really be disordered, or stable only at another pressure or temperature. The main method, r²SCAN, relaxed it at 0 K within its space group, and searched its primitive cell for a lower electronic or magnetic state. Its Fermi surface is in r²SCAN, PBEsol, LAK (the meta-GGA of Lebeda, Aschebrock and Kümmel), HSE06 and r²SCAN with spin–orbit coupling, all from that structure and any moments, with no further search. Spin–orbit coupling is left out unless it's named. The interpolated bands were cut into sheets at a row of energies, for a thermal mean at 295 K, and Chambers's formula was summed over the electrons' semiclassical orbits on them, without magnetic breakdown. Except in any section on phonons, the scattering isn't calculated. Every state is assumed to have either the same mean free path λ or the same relaxation time, whose size then cancels from the weak-field Hall coefficient. In r²SCAN with spin–orbit coupling the sheets are the program's coarser ones, since the run with the usual ones failed. The Hall tensors for assumed scattering in r²SCAN with spin–orbit coupling, at 295 K, and any bands' parts of them, come instead from further runs, in which our own code summed the weak-field limit of Chambers's formula over the sheets' triangles, with no orbits. Those sheets were cut at the usual accuracy.", "definitions": "The Hall tensor R is that of E = (R B) × J, and is negative for electrons. Its mean is a third of its trace. The Hall density is 1/|eR|, from that mean, and counts the carriers only for a single round pocket. ρλ is the resistivity times an equal path, and its mean is that of the mean conductivity. The Hall mobility is the size of the mean R over the mean resistivity, so in an anisotropic metal it mixes directions. It's left out where the anisotropy is extreme, or puts it above the mobility for every choice of axes. The ballistic conductance is per area of the named plane. x lies along a, y in the plane of a and b, and z at right angles to both.", "tests": "Our tests, as shares of a Hall tensor's largest component (or of 0.5e-10 m³/C, if that is more), for assumed scattering: in the main method, finer meshes and sheets moved about 4,000 metals' tensors at 0 K by a median 0.3%, about one in 100 by over 10%, and the worst by 56%. Our own sum over the triangles stands in for the orbits where the usual sheets failed, where ρλ differs over tenfold between directions, or where the tensors at 0 and 295 K lie very far apart. In PBEsol, VASP with BoltzTraP2 repeated 131 cells of up to 8 atoms within a median 2.5% for equal paths and 5% for equal times, though a tenth were over about 20% off, and the worst 73%. The finer settings moved the mean transverse magnetoresistance at 100 T nm by a median 0.3% of itself and up to 20%, where it's over 0.001%. HSE06's k-mesh is twice as coarse as the others', and neither it nor the phonons' meshes were tested.", "lab_check": "Our Hall coefficients missed their lab check, which was fixed beforehand for equal paths. In 15 nonmagnetic compounds at room temperature, two of them silicides and none an aluminide, the main method's differed from the measured ones by a median 59%, with one sign wrong, and 5 of 14 elements' signs were wrong too. For equal times the compounds' differed by 57%, with no sign wrong. With the phonons' own scattering they differed by 39%, with no sign wrong, in the 14 that gave a value. Most of the measurements are of films or were read off figures, and three doubtful ones were left out. Other studies of three of our worst misses, which we looked for only afterwards, differ from those used by up to tenfold and lie nearer to ours, so these figures may overstate our errors up to twofold.", "series": ["Crystals in P6/mmm with 2 B, 3 Rh and 1 X in the primitive cell: Hall coefficients", "Crystals in P6/mmm with 2 B, 1 Lu and 3 X in the primitive cell: Hall coefficients"], "doubts": ["Some of these results are doubtful; see the notes after them."], "with_the_phonons'_scattering": "Its phonons weren't calculated, so its stability is unchecked too.", "Hall_coefficient_at_295_K_for_assumed_scattering_1e-10_m3_C": {"r²SCAN": {"equal_mean_free_paths": {"field along a": 1.82, "field along c": 1.14, "mean": 1.59}, "equal_relaxation_times": {"field along a": 1.78, "field along c": 0.524, "mean": 1.36}}, "PBEsol": {"equal_mean_free_paths": {"field along a": 1.73, "field along c": 0.51, "mean": 1.32}, "equal_relaxation_times": {"field along a": 1.65, "field along c": -0.131, "mean": 1.06}}, "LAK": {"equal_mean_free_paths": {"field along a": 1.94, "field along c": 2.17, "mean": 2.02}, "equal_relaxation_times": {"field along a": 2.06, "field along c": 1.58, "mean": 1.9}}, "HSE06": {"equal_mean_free_paths": {"field along a": 2.89, "field along c": 8.46, "mean": 4.75}, "equal_relaxation_times": {"field along a": 3.05, "field along c": 6.01, "mean": 4.04}}, "r²SCAN with spin–orbit coupling": {"equal_mean_free_paths": {"field along a": 1.71, "field along c": 0.752, "mean": 1.39}, "equal_relaxation_times": {"field along a": 1.9, "field along c": 0.591, "mean": 1.46}}}, "its_mean_for_equal_paths": {"sign": "All 5 methods with a value have it positive, though they share that assumption.", "range_across_methods_1e-10_m3_C": 3.43, "as_percent_of_their_mean_size": 150.0}, "from_that_mean": {"r²SCAN": {"sign": "as of holes", "Hall_density_1e22_per_cm3": 3.92, "Hall_density_per_atom": 0.504, "Hall_mobility_for_each_nm_of_path_cm2_V_s": 1.27}, "PBEsol": {"sign": "as of holes", "Hall_density_1e22_per_cm3": 4.72, "Hall_density_per_atom": 0.607, "Hall_mobility_for_each_nm_of_path_cm2_V_s": 1.05}, "LAK": {"sign": "as of holes", "Hall_density_1e22_per_cm3": 3.1, "Hall_density_per_atom": 0.398, "Hall_mobility_for_each_nm_of_path_cm2_V_s": 1.6}, "HSE06": {"sign": "as of holes", "Hall_density_1e22_per_cm3": 1.31, "Hall_density_per_atom": 0.169, "Hall_mobility_for_each_nm_of_path_cm2_V_s": 3.8}, "r²SCAN with spin–orbit coupling": {"sign": "as of holes", "Hall_density_1e22_per_cm3": 4.49, "Hall_density_per_atom": 0.578, "Hall_mobility_for_each_nm_of_path_cm2_V_s": 1.1}}, "by_band_in_r²SCAN_for_equal_paths": {"about": "The bands near the Fermi level, upwards in energy, but for those with next to no part. Two that a screw axis sticks together on a face of the zone count as one.", "bands": [{"percent_of_the_conductivity": 0.6, "part_of_the_mean_Hall_coefficient_1e-10_m3_C": 0.586}, {"percent_of_the_conductivity": 50.8, "part_of_the_mean_Hall_coefficient_1e-10_m3_C": 4.4}, {"percent_of_the_conductivity": 29.5, "part_of_the_mean_Hall_coefficient_1e-10_m3_C": -1.4}, {"percent_of_the_conductivity": 16.5, "part_of_the_mean_Hall_coefficient_1e-10_m3_C": -1.18}, {"percent_of_the_conductivity": 2.6, "part_of_the_mean_Hall_coefficient_1e-10_m3_C": -0.818}]}, "magnetoresistance": {"about": "The rise of the resistivity in a field, in % and to no finer than 0.001, for equal paths. It depends only on the field times the path. A mean is over fields and currents along x, y and z. These values have no lab check.", "transverse_mean": {"r²SCAN": {"100 T nm": 1.5, "1000 T nm": 48.0}, "PBEsol": {"100 T nm": 1.5, "1000 T nm": 49.0}, "LAK": {"100 T nm": 1.6, "1000 T nm": 48.0}, "HSE06": {"100 T nm": 1.7, "1000 T nm": 47.0}, "r²SCAN with spin–orbit coupling": {"100 T nm": 1.4, "1000 T nm": 47.0}}, "longitudinal_mean": {"r²SCAN": {"100 T nm": 0.72, "1000 T nm": 15.0}, "PBEsol": {"100 T nm": 0.69, "1000 T nm": 15.0}, "LAK": {"100 T nm": 0.78, "1000 T nm": 16.0}, "HSE06": {"100 T nm": 0.87, "1000 T nm": 15.0}, "r²SCAN with spin–orbit coupling": {"100 T nm": 0.66, "1000 T nm": 15.0}}, "in_r²SCAN_at_100_T_nm": {"field along x": {"current along x": 1.0, "current along y": 2.3, "current along z": 0.9}, "field along y": {"current along x": 2.4, "current along y": 0.98, "current along z": 0.91}, "field along z": {"current along x": 1.3, "current along y": 1.3, "current along z": 0.17}}}, "Fermi_surface": {"r²SCAN": {"rho_lambda_1e-16_ohm_m2": {"along a": 31.3, "along c": 5.72, "mean": 12.6}, "mean_speed_1e5_m_s": 6.28, "ballistic_conductance_1e15_S_m2": {"(0001)": 0.978, "(10-10)": 0.321, "(11-20)": 0.325, "(10-11)": 0.835}}, "PBEsol": {"rho_lambda_1e-16_ohm_m2": {"along a": 32.0, "along c": 5.71, "mean": 12.6}, "mean_speed_1e5_m_s": 6.02, "ballistic_conductance_1e15_S_m2": {"(0001)": 0.978, "(10-10)": 0.317, "(11-20)": 0.321, "(10-11)": 0.834}}, "LAK": {"rho_lambda_1e-16_ohm_m2": {"along a": 31.4, "along c": 5.72, "mean": 12.6}, "mean_speed_1e5_m_s": 6.15, "ballistic_conductance_1e15_S_m2": {"(0001)": 0.979, "(10-10)": 0.32, "(11-20)": 0.325, "(10-11)": 0.835}}, "HSE06": {"rho_lambda_1e-16_ohm_m2": {"along a": 31.1, "along c": 5.69, "mean": 12.5}, "mean_speed_1e5_m_s": 6.91, "ballistic_conductance_1e15_S_m2": {"(0001)": 0.981, "(10-10)": 0.317, "(11-20)": 0.321, "(10-11)": 0.839}}, "r²SCAN with spin–orbit coupling": {"rho_lambda_1e-16_ohm_m2": {"along a": 31.8, "along c": 5.76, "mean": 12.7}, "mean_speed_1e5_m_s": 6.21, "ballistic_conductance_1e15_S_m2": {"(0001)": 0.972, "(10-10)": 0.317, "(11-20)": 0.321, "(10-11)": 0.828}}}, "at_0_K": {"Hall_coefficient_1e-10_m3_C": {"r²SCAN": {"equal_mean_free_paths": {"field along a": 1.46, "field along c": -0.383, "mean": 0.847}, "equal_relaxation_times": {"field along a": 1.63, "field along c": -0.083, "mean": 1.06}}}, "largest_change_of_a_component_with_finer_meshes_and_sheets_in_r²SCAN": {"equal_mean_free_paths": {"1e-10_m3_C": 0.083, "percent_of_the_largest_component": 5.7}, "equal_relaxation_times": {"1e-10_m3_C": 0.043, "percent_of_the_largest_component": 2.6}}}, "copper_calculated_likewise": {"Hall_coefficient_at_295_K_1e-10_m3_C": {"with_the_phonons'_scattering": {"r²SCAN": -0.399, "PBEsol": -0.389, "RPBE": -0.477}, "equal_mean_free_paths": {"r²SCAN": -0.357, "PBEsol": -0.358, "LAK": -0.35, "HSE06": -0.375}, "equal_relaxation_times": {"r²SCAN": -0.452, "PBEsol": -0.453, "LAK": -0.444, "HSE06": -0.472}}, "transverse_magnetoresistance_at_100_T_nm_percent": {"r²SCAN": 0.027, "PBEsol": 0.027, "LAK": 0.027, "HSE06": 0.028}}, "structure_in_r²SCAN": {"conventional_cell": {"lengths_A": [5.355, 5.355, 3.1071], "angles_deg": [90.0, 90.0, 120.0]}, "primitive_vectors_A": [[5.355, 0.0, 0.0], [-2.6775, 4.6376, 0.0], [0.0, 0.0, 3.1071]], "fractional_sites": [["Lu", 0.0, 0.0, 0.0], ["Rh", 0.5, 0.0, 0.5], ["Rh", 0.0, 0.5, 0.5], ["Rh", 0.5, 0.5, 0.5], ["B", 0.3333, 0.6667, 0.0], ["B", 0.6667, 0.3333, 0.0]]}, "notes_on_the_results": {"doubts": ["At 0 K, finer settings move r²SCAN's Hall tensor for equal paths by over 5% of its largest component.", "In r²SCAN its bands' parts of the mean Hall coefficient for equal paths nearly cancel, so unequal scattering could change even its sign.", "In r²SCAN its ρλ differs 5.5-fold between directions, so a polycrystal's Hall coefficient can lie far from this mean."]}, "run_times": ["r²SCAN relaxation of the crystal, with a search for lower electronic states, in our DFT code (6 atoms): 35 s on 32 vCPUs (AMD EPYC).", "r²SCAN Fermi sheets at 295 K, with their orbits in a magnetic field, in our DFT code (6 atoms): 532 s on 16 vCPUs (Intel Xeon).", "r²SCAN Fermi sheets at 0 K, with their orbits in a magnetic field, in our DFT code, 2 runs (6 atoms): 21 to 46 s each on 16 vCPUs (AMD EPYC, AMD EPYC 9755).", "PBEsol Fermi sheets at 295 K, with their orbits in a magnetic field, in our DFT code (6 atoms): 257 s on 16 vCPUs (AMD EPYC).", "LAK Fermi sheets at 295 K, with their orbits in a magnetic field, in our DFT code (6 atoms): 189 s on 16 vCPUs (Intel Xeon).", "HSE06 Fermi sheets at 295 K, with their orbits in a magnetic field, in our DFT code (6 atoms): 209 s on 16 vCPUs (AMD EPYC).", "r²SCAN with spin–orbit coupling Fermi sheets at 295 K, with their orbits in a magnetic field, in our DFT code, in which at least one calculation stopped for want of memory: 87 s on 16 vCPUs (Intel Xeon).", "r²SCAN with spin–orbit coupling Fermi sheets at 295 K, with their orbits in a magnetic field, in our DFT code (6 atoms): 72 s on 16 vCPUs (AMD EPYC 9755).", "r²SCAN with spin–orbit coupling Fermi sheets at 295 K, for the sum over their triangles, in our DFT code (6 atoms): 292 s on 16 vCPUs (AMD EPYC)."]}